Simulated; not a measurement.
{"formula": "Y6MoO12", "space_group": "R-3", "property": "lattice thermal conductivity", "of": {"temperature_K": 300}, "method": {"name": "the phonons' Boltzmann equation with three-phonon, four-phonon and isotope scattering, and wave-like tunnelling between branches, on forces from r²SCAN", "program": "The DFT code, phono3py 4.13 and FourPhonon 1.3, with our own scripts for the force constants", "known_error": "In our test of r²SCAN near 300 K on 44 crystals that are bonded in three dimensions, it lay typically 13% above single crystals' measured values and 50% above polycrystals', and one in ten was off by a factor of 2."}, "notes": ["The crystal is taken as perfectly ordered, and any mixing of its elements on one kind of site, as in a solid solution, would usually lower the conductivity, and greatly if their masses differ widely.", "The conductivity is a mean over directions, for the perfect lattice as it is at 0 K, whether or not that survives to this temperature.", "The force constants were fitted to the forces in 74 randomly displaced supercells, with Born charges found by perturbation theory with r²SCAN.", "The strongest bonds set the cubic forces' share, which says little of a loosely held atom.", "The carriers' medians are weighted by the heat that each mode carries, and that of the free path needn't be the product of the other two. These medians follow whichever modes still carry the heat, so more scattering can raise them.", "Branches are counted from the lowest at each wavevector.", "The phonons' mesh has 375 wavevectors, and a listed mode's share of the heat is that of all its equivalent wavevectors together. The modes nearest Γ also stand for the longer waves that the mesh misses, so their shares, and those of the lowest frequencies, depend on the mesh.", "Tunnelling between branches is in the conductivity, and is left out of the shares of the heat and of the medians. Tunnelling isn't calculated again for any figure in grains, with one isotope or without four-phonon scattering.", "The grains' walls are taken to scatter every phonon.", "Wavevectors q are in the reciprocal axes of the conventional cell.", "The remaining notes are on the crystal's structure and ground state.", "The gap in r²SCAN is typically 20 to 30% too narrow, by our tests."], "values": {"conductivity_W_per_m_K": 3.7, "conductivity_by_axis_W_per_m_K": {"a": 3.3, "b": 3.3, "c": 4.4}, "isotopically_pure_conductivity_W_per_m_K": 3.7, "conductivity_in_100_nm_grains_W_per_m_K": 2.7, "lattice_thermal_diffusivity_mm2_per_s": 1.5, "isochoric_heat_capacity_MJ_per_m3_K": 2.43, "heat_carriers": {"median_free_path_nm": 32, "median_speed_km_per_s": 3.4, "median_lifetime_ps": 7.5, "percent_of_heat_capacity_that_carries_half_the_heat": 0.48}, "frequency_below_which_heat_is_carried_cm-1": {"50%": 61, "90%": 173}, "percent_of_heat_by_frequency_cm-1": {"0 to 50": 30, "50 to 100": 47, "100 to 150": 10, "150 to 200": 5, "200 to 250": 2, "250 to 300": 1, "over 300": 5}, "percent_of_heat_by_branch": {"1": 20, "2": 35, "3": 22, "4": 2, "5": 2, "6": 1, "7 to 57": 18}, "modes_that_carry_the_most_heat": [{"branch": 2, "at": "q = (1/5, 0, 0)", "equivalent_wavevectors": 6, "frequency_cm-1": 31, "speed_km_per_s": 3.8, "lifetime_ps": 55, "percent_of_heat": 11.9}, {"branch": 3, "at": "q = (1/5, 0, 0)", "equivalent_wavevectors": 6, "frequency_cm-1": 52, "speed_km_per_s": 6.3, "lifetime_ps": 8.2, "percent_of_heat": 5.0}, {"branch": 3, "at": "q = (0, 1/5, 1/5)", "equivalent_wavevectors": 6, "frequency_cm-1": 73, "speed_km_per_s": 6.5, "lifetime_ps": 7.9, "percent_of_heat": 4.3}, {"branch": 3, "at": "q = (0, 0, 1/5)", "equivalent_wavevectors": 2, "frequency_cm-1": 50, "speed_km_per_s": 6.9, "lifetime_ps": 18, "percent_of_heat": 4.2}, {"branch": 3, "at": "q = (1/5, 0, 1/5)", "equivalent_wavevectors": 6, "frequency_cm-1": 70, "speed_km_per_s": 6.1, "lifetime_ps": 7.4, "percent_of_heat": 3.5}, {"branch": 1, "at": "q = (0, 0, 1/5)", "equivalent_wavevectors": 2, "frequency_cm-1": 27, "speed_km_per_s": 3.7, "lifetime_ps": 45, "percent_of_heat": 3.1}, {"branch": 2, "at": "q = (0, 0, 1/5)", "equivalent_wavevectors": 2, "frequency_cm-1": 27, "speed_km_per_s": 3.7, "lifetime_ps": 45, "percent_of_heat": 3.1}, {"branch": 1, "at": "q = (1/5, 0, 1/5)", "equivalent_wavevectors": 6, "frequency_cm-1": 40, "speed_km_per_s": 3.6, "lifetime_ps": 15, "percent_of_heat": 2.6}], "heat_capacity_weighted_anharmonic_linewidth_percent_of_frequency": 2.9, "cubic_forces_at_classical_thermal_displacements_percent_of_harmonic": 15, "four_phonon_percent_of_heat_carrying_phonons_scattering": 10, "tunnelling_percent_of_conductivity": 15}, "structure": {"cell": {"a": 9.75, "c": 9.326}, "sites": [["Y", "18f", 0.0424, 0.2551, 0.6439], ["Mo", "3a", 0, 0, 0], ["O", "18f", 0.032, 0.2235, 0.4003], ["O", "18f", 0.0382, 0.1828, 0.888]], "relaxed_in": "r²SCAN", "starting_structure": "a calculated one from the Materials Cloud three-dimensional crystals database, as copied in the data set Massive Atomic Diversity"}, "ground_state": {"method": "r²SCAN", "program": "dft", "energy_above_hull_meV_per_atom": 0, "magnetic_order": "none"}, "notes_on_the_results": {"notes": ["The conductivity would be 10% higher without four-phonon scattering, and unchanged in the relaxation-time approximation.", "Our own correction for the longest sound waves, which phono3py's mesh samples poorly, gives 16% of the conductivity.", "A separate calculation of its harmonic spectrum, by frozen waves, found no imaginary mode at its own wavevectors."]}, "run_times": {"this_property": ["Drawing of randomly displaced supercells: 2 s on 4 vCPUs (AMD EPYC).", "r²SCAN single point, 64 runs: from 11 s (95 atoms, 2 k-points) to 63 s (95 atoms, 2×2×2 k-mesh) on 16 vCPUs, summing to 30 min.", "r²SCAN single point, 14 runs (57 atoms, 4 k-points): 13 to 19 s each on 4 vCPUs (AMD EPYC), summing to 3.8 min.", "r²SCAN DFPT permittivity and Born charges with their ground state (19 atoms, 81 k-points, 200-point k-mesh for the field's response in a reduced basis): 2.3 min on 16 vCPUs (AMD EPYC).", "phono3py and FourPhonon, phonon Boltzmann transport with three-phonon scattering and randomly sampled four-phonon processes, after a fit of force constants to given forces (19 atoms, 375 three-phonon q-points): 3.3 min on 16 vCPUs (AMD EPYC).", "Together these used 9.7 vCPU-hours."]}}